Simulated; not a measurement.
{"formula": "Ru5InSi4", "space_group": "P4/mmm", "property": "orbital make-up of the electronic states", "method": {"name": "r²SCAN, with Löwdin's projections of the states", "program": "our DFT code", "known_error": "In our tests on 61 crystals, our DFT code and VASP agreed within 0.05 eV on a centre and 1 point on a share nine times in ten, but another choice of orbitals often changes a share by 10 to 60% of itself, and typically moves a centre by 0.1 eV, or by 0.3 for an early metal's d and 0.7 for a metal's p."}, "notes": ["Our DFT code projects the states on free atoms' orbitals, made orthogonal by Löwdin's method, and our own script averages over energy, so counts and shares are approximate.", "A shell's centre is the mean energy of the middle 80% of its filled states, over all its element's atoms, and its marks are the means around their 10% and 90% points. Its count includes its share of the bonds, so a formally empty shell has one too.", "Energies are from the Fermi level, and states are counted down to −12 eV, or −17 for In 5s, In 5p and Si 3p. A shell may have gaps between its marks, so its centre is a mean and needn't be a level. Weight in a distant band can pull a mark far out, and the centre too.", "Densities of states are of both spins, and are converged to about 5%, except beside narrow peaks and in dips. Those at the Fermi level are averaged over about 0.1 eV, so beside a steep edge they take in its tail.", "The rest of the states lies in shells that aren't named, such as most elements' outer s, or in no orbital, as between the atoms. Most metals' empty p shells aren't projected on, so their neighbours' counts and shares take in part of that weight.", "These states are calculated without spin–orbit coupling, which would split In 5p."], "values": {"filled_shells": {"Ru 4d": {"electrons_per_atom": 7.6, "centre_eV": -2.91, "lower_mark_eV": -6.4, "upper_mark_eV": -0.9}, "In 5s": {"electrons_per_atom": 0.9, "centre_eV": -7.08, "lower_mark_eV": -9.5, "upper_mark_eV": -3.3}, "In 5p": {"electrons_per_atom": 2.1, "centre_eV": -4.21, "lower_mark_eV": -8.5, "upper_mark_eV": -1.2}, "Si 3p": {"electrons_per_atom": 2.5, "centre_eV": -5.05, "lower_mark_eV": -8.7, "upper_mark_eV": -1.7}}, "states_at_the_fermi_level_per_eV_per_atom": 0.2, "mean_states_per_eV_per_atom_in_ranges_from_the_fermi_level": {"−1.5 to 0 eV": 0.7, "−0.3 to 0 eV": 0.32, "0 to 0.3 eV": 0.19, "0 to 1.5 eV": 0.27}, "shares_at_the_fermi_level_percent": {"Ru 4d": 59, "Si 3p": 15, "In 5p": 8, "In 5s": 1, "the rest": 17}, "states_at_the_fermi_level_per_eV_per_atom_of_its_element": {"Ru 4d": 0.24, "In 5s": 0.018, "In 5p": 0.16, "Si 3p": 0.074}}, "structure": {"cell": {"a": 2.927, "c": 15.39}, "sites": [["Ru", "1a", 0, 0, 0], ["Ru", "2g", 0, 0, 0.1867], ["Ru", "2g", 0, 0, 0.3716], ["In", "1d", 0.5, 0.5, 0.5], ["Si", "2h", 0.5, 0.5, 0.0956], ["Si", "2h", 0.5, 0.5, 0.2881]], "relaxed_in": "r²SCAN", "starting_structure": "a calculated one from the Alexandria database"}, "ground_state": {"method": "r²SCAN", "program": "our DFT code", "energy_above_hull_meV_per_atom": 5, "magnetic_order": "none"}, "notes_on_the_results": {"notes": ["Within 1.5 eV of the Fermi level the density of states, per eV and atom and averaged over about 0.1 eV, is highest (1.07) at the lower end of that range. Within 1.5 eV of the Fermi level it is lowest (0.19) at +0.15 eV."]}, "run_times": {"this_property": ["Our DFT code, r²SCAN single point with density of states (10 atoms, 432 k-points, 2,420-point k-mesh for the density of states): 16 s on 16 vCPUs (AMD EPYC)."]}}